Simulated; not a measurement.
{"formula": "CaSnTeO6", "space_group": "P312", "property": "band gap", "method": {"name": "HSE06, without phonons or spin–orbit coupling, but for the values that name the coupling", "program": "dft"}, "notes": ["HSE06's band edges were sought on its k-mesh, at points where the ground state's bands lie at or near their edges, and where its own levels pointed to a narrower gap. So a place that symmetry doesn't fix is usually taken from those bands, and is only rough.", "The change that spin–orbit coupling makes to the gap is from HSE06 made self-consistent with it.", "Coordinates of k are in the reciprocal axes of the conventional cell."], "structure": {"cell": {"a": 5.282, "c": 5.007}, "sites": [["Ca", "1a", 0, 0, 0], ["Sn", "1d", "1/3", "2/3", 0.5], ["Te", "1f", "2/3", "1/3", 0.5], ["O", "6l", 0.3762, 0.0187, 0.7169]], "relaxed_in": "r²SCAN", "starting_structure": "a calculated one, made by putting other elements into a structure from the Materials Project or the Crystallography Open Database and relaxing it with the learned potential PET-OMat"}, "values": {"band_gap_eV": 4.58, "gap_type": "indirect", "valence_top_at": "near k = (0.66, −0.32, 0.24)", "conduction_bottom_at": "Γ", "least_direct_gap_eV": 4.85, "least_direct_gap_at": "Γ", "band_gap_with_spin_orbit_eV": 4.58, "least_direct_gap_with_spin_orbit_eV": 4.85}, "ground_state": {"method": "r²SCAN", "program": "dft", "energy_above_hull_meV_per_atom": 0, "band_gap_eV": 3.45, "band_gap_with_spin_orbit_eV": 3.45, "magnetic_order": "none"}, "notes_on_the_results": {"on_the_method": {"known_error": "In our tests on crystals other than halides to which it gave 4 to 6 eV, HSE06 missed 14 measured band gaps by 0.4 eV on average, nearly always too narrow, and 28 edges of absorption by as much, either way."}}, "run_times": {"this_property": ["HSE06 single point with band energies (9 atoms, 4×4×4 k-mesh, bands at 1 k-point): 16 s on 16 vCPUs (AMD EPYC).", "HSE06+SOC single point with band energies (9 atoms, 4×4×4 k-mesh, bands at 1 k-point): 2.7 min on 16 vCPUs (AMD EPYC).", "Together these used 47 vCPU-minutes."]}}